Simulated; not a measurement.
{"formula": "C10H10N2O8S2Zn", "space_group": "P-1", "property": "refractive index and optical absorption", "method": {"name": "r²SCAN+rVV10 by independent particles, moved to HSE06's gap, without excitons, local fields, phonons or spin–orbit coupling", "program": "dft", "known_error": "In our tests on 54 crystals with direct gaps over 1.2 eV, it missed the refractive index measured below the gap by 3% on average, while Abbe numbers were about a quarter too high, and absorption near the edge was often only half the measured."}, "notes": ["Local fields would lower the index and the absorption most for light polarised perpendicular to its chains.", "The onsets share the error of HSE06's gap. In our tests on 150 semiconductors to which it gave 1 to 4 eV, HSE06 missed the measured gap by 0.3 eV on average, and was up to about 1 eV too narrow in ionic ones.", "Coordinates of k are in the reciprocal axes of the conventional cell.", "The remaining notes are on the crystal's structure and ground state.", "The gap in r²SCAN+rVV10 is typically 20 to 30% too narrow, by our tests."], "values": {"refractive_index_at_long_wavelengths": 1.73, "electronic_permittivity": 3.0, "refractive_index_at_589_nm": 1.77, "refractive_index_at_589_nm_by_polarisation": {"at 19° from a": 1.56, "perpendicular to the ab plane": 1.81, "at 22° from b": 1.92}, "birefringence_at_long_wavelengths": 0.311, "birefringence_at_589_nm": 0.355, "abbe_number": 24, "onset_of_direct_absorption_at_1_per_μm_eV": 3.92, "onset_above_band_gap_eV": 0.01, "onset_of_direct_absorption_at_10_per_μm_eV": 4.21, "direct_absorption_at_589_nm_per_μm": 0, "efficiency_of_an_ideal_solar_cell_0.5_μm_thick_by_direct_absorption_percent": 0.1}, "structure": {"cell": {"a": 8.343, "b": 8.726, "c": 10.064, "alpha": 77.25, "beta": 67.26, "gamma": 87.24}, "sites": [["N", "2i", 0.0019, 0.2057, 0.1809], ["N", "2i", 0.2693, 0.4369, 0.2064], ["H", "2i", 0.0471, 0.6809, 0.8219], ["H", "2i", 0.0505, 0.1336, 0.5789], ["H", "2i", 0.1214, 0.6859, 0.4274], ["H", "2i", 0.1445, 0.8595, 0.5952], ["H", "2i", 0.1411, 0.2606, 0.9561], ["H", "2i", 0.2124, 0.4116, 0.4291], ["H", "2i", 0.2531, 0.752, 0.958], ["H", "2i", 0.2554, 0.9913, 0.9515], ["H", "2i", 0.3157, 0.3227, 0.208], ["H", "2i", 0.3366, 0.4753, 0.9801], ["Zn", "2i", 0.4831, 0.2405, 0.5397], ["C", "2i", -0.003, 0.0504, 0.6836], ["C", "2i", 0.0523, 0.899, 0.6897], ["C", "2i", 0.1088, 0.1678, 0.0547], ["C", "2i", 0.1155, 0.9052, 0.188], ["C", "2i", 0.1606, 0.6438, 0.3267], ["C", "2i", 0.1687, 0.018, 0.0551], ["C", "2i", 0.1722, 0.7424, 0.1931], ["C", "2i", 0.211, 0.4912, 0.3305], ["C", "2i", 0.2377, 0.6819, 0.0656], ["C", "2i", 0.2852, 0.5278, 0.0757], ["O", "2i", 0.1211, 0.5033, 0.8223], ["O", "2i", 0.2757, 0.3359, 0.6584], ["O", "2i", 0.3105, 0.6195, 0.5719], ["O", "2i", 0.3559, 0.9059, 0.7371], ["O", "2i", 0.3654, 0.1608, 0.4335], ["O", "2i", 0.3973, 0.1502, 0.1879], ["O", "2i", 0.3959, 0.9099, 0.3612], ["O", "2i", 0.4356, 0.4868, 0.7467], ["S", "2i", 0.2885, 0.4873, 0.703], ["S", "2i", 0.456, 0.0806, 0.3072]], "relaxed_in": "r²SCAN+rVV10", "starting_structure": "a measured one from the Crystallography Open Database"}, "ground_state": {"method": "r²SCAN+rVV10", "program": "dft", "energy_above_hull_meV_per_atom": 193, "magnetic_order": "none"}, "notes_on_the_results": {"notes": ["Every transition is moved up by 1.12 eV, which makes the least direct gap 3.92 eV, as in HSE06. That is also its band gap, to within 0.02 eV.", "The transition across r²SCAN+rVV10's least direct gap, at the zone-boundary point k = (0.5, −0.5, 0), is weak: its Kane energy 2|p|²/m is 0.06 eV, as a mean over polarisations. The first transition at that point whose mean Kane energy is 1 eV or more lies 1.01 eV higher.", "The polarisations' onsets lie close together: their spread, from where one reaches 1 per μm to where all do, is 0.05 eV.", "Up to 11 eV, the mean ε₂, smoothed by 0.1 eV, has peaks of 0.76 at 4.2 eV, 4.1 at 5.1 eV, 2.3 at 6.7 eV and 1.2 at 8.7 eV."]}, "run_times": {"this_property": ["HSE06 single point with band energies (66 atoms, 18 k-points, bands at 8 k-points): 31 s on 32 vCPUs (AMD EPYC).", "r²SCAN+rVV10 single point with independent-particle optics (66 atoms, 36 k-points, 291 bands, k·p interpolation between the k-points): 74 s on 16 vCPUs (AMD EPYC).", "r²SCAN+rVV10 single point with independent-particle optics (66 atoms, 36 k-points, 1 k-point for the optics, 93 empty bands): 58 s on 16 vCPUs (AMD EPYC).", "Together these used 52 vCPU-minutes."]}}